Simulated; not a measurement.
{"fragment": "CH3CH2OH", "formula": "C2H6O", "covered_by": "PhMe*, 2 in the cell, or 1.1 a nm²", "abbreviations": {"PhMe": "toluene, C7H8"}, "face": "Mo(110)", "about": "Part of a network of reactions for the thermal atomic layer deposition of Mo on itself. The slab was cut from the crystal at rev-vdW-DF2's lattice (a = 3.149 Å), and is 6.7 Å thick, with its lowest 50% of atoms held. In rev-vdW-DF2's tests of this slab with Cl, CO and an adatom, a finer k-mesh than the energies' moved an energy of adsorption by up to 0.03 eV (1.5%), a wider cell (where the site was the same) by 0.02 eV (0.8%), and more held layers by 0.02 eV (0.9%), where the percentages are of those energies' mean size. ", "method": "Plane-wave PAW DFT in our DFT code. rev-vdW-DF2 made the structures and vibrations, from starts that learned potentials proposed, and r²SCAN+rVV10, optB88-vdW and RPBE are single points on those structures. optB88-vdW is close kin to rev-vdW-DF2, so their agreement shows little. RPBE has no dispersion, so it binds large fragments too weakly, to the slab and to each other. A star marks what is adsorbed. Energies are electronic, with no zero-point energy unless they say so. PET-MAD ran with D3 dispersion. The slab is Mo100, with its lowest 50 atoms held, in a cell of 1.75 nm² by 25 Å, with a dipole correction. Its k-mesh is 2×2 shifted for structures and 3×3 for energies, which are extrapolated from a Gaussian smearing of 0.2 eV. Each energy had a search for lower electronic states. rev-vdW-DF2's also tested for a magnet, and the other methods have spin only where it found one. In a bond or a structure the slab's atoms are marked (s) and the layer's (l), and z is from the slab's highest atom under the layer alone. Atoms count as bonded within 1.22 times the sum of their covalent radii plus 0.1 Å, and hollows of different stacking aren't told apart. Wavenumbers are with the slab held still, so by the reduced mass the stretch of a bond to one of its atoms is too low, by up to about half where that atom is much the lighter. The layer is held still too, so the stretch of a heavy atom's bond to one of its light atoms can be several times too low. The layer's copies are spectators, and whatever the equation names is added to them. Every structure has that same count, which stay whole on the slab but are arranged anew, and its energy is taken against the layer alone, as its own search arranged it, which needn't be the lowest way. What is added can squeeze the spectators into the rest of a small cell, which can cost more than on a wide face at this coverage. Only a metal atom that is added, bare or in a complex, may bond to spectators, and not if one of its ligands is their like. Any other bond to one counts as another species, and so as another step. Whether such a layer would form, or last at a process's temperature, isn't tested here.", "the_layer_alone_in_rev-vdW-DF2": {"copies_by_their_bonds": {"C to 1 Mo (×3); C to 2 Mo (×2); C to 3 Mo": 2}}, "known_errors": ["Against 9 binding energies of H, O and small molecules on Ru, Rh and Ir, derived from measurements, the mean absolute error was 0.33 eV (29% of the mean size) in rev-vdW-DF2, 0.49 (43%) in r²SCAN+rVV10, 0.33 (29%) in optB88-vdW and 0.29 (25%) in RPBE. In rev-vdW-DF2, all of them were too strong. RPBE's error is mostly that of NH₃ and two alkanes, which it binds too weakly or not at all. In rev-vdW-DF2, 7 differences between them of over 0.2 eV (0.61 on average) were 25% off, and 100% had the right sign. So rev-vdW-DF2 missed our pass mark (0.2 eV and 25%, with differences under 50% off and 85% right in sign). Trends between faces are barely tested. No measured case had a halogen, a precursor or a large ligand, or was on Mo or a compound.", "That check is of clean faces. Among spectators only two values were checked, water's binding among O on Ru and CO's barrier to burning among O on Rh (with 0.44 of a layer, against the measured 0.5), and the mean absolute error was 0.18 eV (20% of the mean size) in rev-vdW-DF2, 0.33 (37%) in r²SCAN+rVV10, 0.18 (21%) in optB88-vdW and 0.27 (30%) in RPBE. These are too few for a pass.", "A lower arrangement may exist. A fragment that is no step's reactant has seldom had such a start.", "Of 161 random states and tops on covered faces, a search twice as long from another seed found one lower by over 0.1 eV for 29 (18%), by 1.12 eV at most, and only a higher one for 25. It found one for 1 of the 2 that had none.", "In 14 random cases with no spin in the narrower cells, VASP's r²SCAN+rVV10 gave the saddles' heights over their two ends within 0.008 eV of this program's on average (1.0% of their mean size), and 0.04 eV at worst."], "search": "The learned potential PET-MAD relaxed 73 starts, and then 32 changes to the lowest. Another learned potential relaxed the lowest again. DFT relaxed 4 of the proposed structures.", "reaction": "CH3CH2OH(g) → CH3CH2OH*", "its_energy_eV": {"covered": {"rev-vdW-DF2": -0.83, "r²SCAN+rVV10": -0.94, "optB88-vdW": -0.9, "RPBE": -0.09, "range": "0.85 eV, 123% of their mean size (0.11 eV without RPBE)", "signs": "agree"}, "clean": {"rev-vdW-DF2": -0.92, "r²SCAN+rVV10": -1.08, "optB88-vdW": -0.96, "RPBE": -0.14}}, "rise_from_the_clean_face_eV": {"rev-vdW-DF2": 0.09, "r²SCAN+rVV10": 0.13, "optB88-vdW": 0.06, "RPBE": 0.05, "range": "0.08 eV, of values near zero (0.07 eV without RPBE)", "signs": "agree"}, "in_rev-vdW-DF2": {"bonded": "O to 1 Mo", "bonded_on_the_clean_face": "O to 2 Mo", "bonds_to_the_slab_Å": {"O8–Mo(s)": [2.31]}, "own_bonds_Å": {"C1–H2": 1.1, "C1–H3": 1.1, "C1–H4": 1.1, "C1–C5": 1.51, "C5–H6": 1.11, "C5–H7": 1.1, "C5–O8": 1.46, "O8–H9": 0.99}, "bader_charge_e": -0.08, "bader_charges_e": {"C1": 0.03, "H2": 0.0, "H3": 0.01, "H4": 0.0, "C5": 0.43, "H6": 0.01, "H7": 0.01, "O8": -1.1, "H9": 0.53}, "work_function_eV": {"the_layer_alone": 3.99, "with_it": 3.68}, "wavenumbers_cm-1": "50 61 84 109 155 211 277 404 494 778 830 994 1024 1119 1195 1250 1346 1371 1420 1431 1450 2869 2912 2962 2991 3017 3352", "to_the_nearest_spectators_Å": ["H2–H(l) 2.58", "H9–H(l) 2.95"], "structure_Å": "C1 0.00 0.00 3.61; H2 -0.14 -0.66 2.73; H3 -0.85 -0.17 4.29; H4 0.93 -0.29 4.12; C5 0.03 1.45 3.19; H6 -0.90 1.74 2.67; H7 0.19 2.12 4.05; O8 1.16 1.65 2.27; H9 1.38 2.61 2.22; Mo(s) 1.10 1.43 -0.02; H(l) 2.29 -1.27 2.14; H(l) 3.73 4.29 2.84"}, "notes": ["Some of the clean face's values are from a cell of another width."], "run_times": ["a search for a fragment's layers with the learned potential PET-MAD (175 atoms): 1,630 s on 16 vCPUs (AMD EPYC).", "anneals by molecular dynamics, and relaxations with a learned potential, and not DFT (130 atoms): 56 s on one shared H100.", "relaxations with a learned potential, and not DFT, 2 runs (130 to 139 atoms): 2 to 3 s each on one shared H100.", "rev-vdW-DF2 relaxation of a slab in our DFT code, 8 runs (130 to 139 atoms): 280 to 1,237 s each on 16 vCPUs (AMD EPYC, Intel Xeon).", "rev-vdW-DF2 single point on a slab in our DFT code, with a search for lower electronic states, 4 runs (130 to 139 atoms): 67 to 724 s each on 16 vCPUs (AMD EPYC).", "a search for a fragment's poses with the learned potential PET-MAD (109 atoms): 485 s on 16 vCPUs (AMD EPYC).", "a search for a fragment's poses among spectators with the learned potential PET-MAD (139 atoms): 520 s on 16 vCPUs (AMD EPYC).", "r²SCAN+rVV10 single point on a slab in our DFT code, with a search for lower electronic states, 2 runs (130 to 139 atoms): 367 to 646 s each on 16 vCPUs (AMD EPYC, Intel Xeon).", "optB88-vdW single point on a slab in our DFT code, with a search for lower electronic states, 2 runs (130 to 139 atoms): 108 to 149 s each on 16 vCPUs (AMD EPYC).", "RPBE single point on a slab in our DFT code, with a search for lower electronic states, 2 runs (130 to 139 atoms): 105 to 120 s each on 16 vCPUs (AMD EPYC, Intel Xeon).", "rev-vdW-DF2 force constants of an adsorbate by finite differences in our DFT code, 2 runs (139 atoms): 1,047 to 1,093 s each on 16 vCPUs (AMD EPYC)."]}